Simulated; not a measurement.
{"formula": "La6P2SeS3", "space_group": "C2/m", "property": "optical response and colour of a metal", "method": {"name": "r²SCAN+rVV10", "program": "dft", "known_error": "In our tests on 21 metals, its reflectance near 633 nm missed the measured one by 4 percentage points in the median, but by 19 to 28 in copper, TiN and AuAl₂, and in an earlier test by 38 in VN."}, "notes": ["The spectrum is that of independent particles, without local fields or spin–orbit coupling. The free electrons' damping isn't calculated, but taken as 0.1 eV. The transitions between bands are smeared by 0.1 eV, and their lifetimes, which would smooth peaks and dips, are left out.", "A reflectance is a flat surface's at normal incidence, and the colour is that of its mirror reflection in daylight. They and ε are means over polarisations. The film is free-standing and has that mean ε, and the sunlight is AM1.5G. The sphere is far smaller than the wavelength, and a value for a range is a mean over photon energy. The dip is the lowest clear local minimum from 390 to 750 nm, and its place is only rough.", "r²SCAN+rVV10 misplaces the f levels of La, so the transitions from or to them are unreliable.", "The lowest plasmon is taken as the first energy at which ε₁ rises through zero with an ε₂ under 2, or under 5 if that zero is sharp. The strongest peak of energy loss can lie far higher."], "structure": {"cell": {"a": 18.357, "b": 4.218, "c": 8.435, "beta": 103.02}, "sites": [["La", "4i", 0.1685, 0, 0.5807], ["La", "4i", 0.1705, 0, 0.0901], ["La", "4i", 0.498, 0, 0.74], ["P", "4i", 0.334, 0, 0.6679], ["Se", "2a", 0, 0, 0], ["S", "2c", 0, 0, 0.5], ["S", "4i", 0.3351, 0, 0.1661]], "relaxed_in": "r²SCAN+rVV10", "starting_structure": "a calculated one from the Alexandria database"}, "values": {"unscreened_plasma_energy_of_free_electrons_eV": 4.02, "least_unscreened_plasma_energy_over_polarisations_eV": 3.64, "polarisation_of_plasmon_and_onset": "in the direction in which the crystal conducts best", "lowest_plasmon_eV": 1.78, "interband_onset_eV": null, "width_of_clear_window_above_plasmon_eV": 0.18, "reflectance_percent": {"450 nm": 24, "550 nm": 13, "633 nm": 6, "650 nm": 6}, "permittivity_at_633_nm": {"ε1": 1.5, "ε2": 1.3}, "dip_in_reflectance": {"wavelength_nm": 640, "reflectance_percent": 6}, "interband_ε2": {"0.5 eV": 16, "0.75 eV": 3.5, "1 eV": 1.5, "1.25 eV": 0.94, "1.5 eV": 0.72, "2 eV": 1.1, "3 eV": 4.5, "5 eV": 6.0}, "colour_CIELAB": {"L*": 43, "a*": -8, "b*": -22, "C*": 23}, "sunlight_absorbed_by_an_opaque_piece_percent": 50, "daylight_through_a_10_nm_film_percent": 81, "width_of_hyperbolic_range_eV": 0.0, "absorption_of_a_small_sphere_in_water_um2_per_um3": {"400 to 700 nm": 12, "700 to 1350 nm": 32}, "mean_interband_ε2_from_800_to_2500_nm": 3.0}, "ground_state": {"method": "r²SCAN+rVV10", "program": "dft", "energy_above_hull_meV_per_atom": 8, "magnetic_order": "none"}, "notes_on_the_results": {"notes": ["The free electrons' plasma energy is 4.02 eV (4.4 along b, 4.0 at 25° from c and 3.6 at 38° from a). The plasmon is given for light polarised in the direction in which the crystal conducts best. With the transitions between bands, the lowest plasmon lies at 1.78 eV, where that polarisation's ε₁ rises through zero and ε₂, with the free electrons' part, is 1.2.", "Up to 8 eV, the mean ε₂ of the transitions between bands has local peaks of 4.9 at 2.8 eV and 8.0 at 5.7 eV. For light polarised in the direction in which the crystal conducts best, the ε₂ of the transitions between bands is already over 1 at 0.3 eV, the lowest energy that is looked at, so no onset is given. But it falls under 1 higher up. Counting only energies below 5 eV, it stays there longest from 0.96 eV, and that stretch ends at 1.96 eV. It stays under 1 from the plasmon up to 1.96 eV, which is a clear window of 0.18 eV.", "Between 0.5 and 5 eV, a small sphere of it in water absorbs with its most prominent peak at 1.52 eV, where its cross-section for each volume is 139 μm² per μm³ and ε is −3.6 + 1.1i. The sphere's plasmon needs ε₁ near −3.5 and a small ε₂.", "From 7.16 eV to 7.33 eV, ε₁ is negative for one polarisation and positive for another. But to count as hyperbolic it has to be larger in size than ε₂ in both, and no such range is 0.05 eV wide. Within that stretch it comes nearest at 7.24 eV, where ε is −0.63 + 7.7i along b and 0.60 + 7.6i at 22° from c."]}, "run_times": {"this_property": ["r²SCAN+rVV10 single point with independent-particle optics (12 atoms, 200 k-points, 100-point k-mesh for the optics, 217 bands, k·p interpolation between the k-points): 81 s on 16 vCPUs (AMD EPYC)."]}}